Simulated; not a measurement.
{"formula": "RbTlF4", "space_group": "Pbcm", "property": "refractive index and optical absorption", "method": {"name": "r²SCAN by independent particles, moved to HSE06's gap, without excitons, local fields, phonons or spin–orbit coupling", "program": "dft", "known_error": "In our tests on 54 crystals with direct gaps over 1.2 eV, it missed the refractive index measured below the gap by 3% on average, while Abbe numbers were about a quarter too high, and absorption near the edge was often only half the measured."}, "notes": ["If p, d or f levels of Tl form a band edge, spin–orbit coupling mixes them, which can brighten a weak or forbidden transition, though not one that parity forbids, and can shrink the spread between polarisations.", "The onsets rest on HSE06's gap, which is too narrow in such halides, and leave out excitons, which lower a real edge and so take back part of that error. In our tests on five, that gap lay from 1.5 eV under the measured edge of absorption to 0.3 above it.", "The remaining notes are on the crystal's structure and ground state.", "The crystal's relaxation began in space group Pca2_1 with 24 atoms in the primitive cell, and ended within 0.03 Å of the higher symmetry of space group Pbcm.", "The gap of a halide in r²SCAN is typically 25 to 35% too narrow, by our tests."], "caution": "The crystal's structure or ground state is in some doubt; see the notes after the results.", "values": {"refractive_index_at_long_wavelengths": 1.54, "electronic_permittivity": 2.37, "refractive_index_at_589_nm": 1.56, "refractive_index_at_589_nm_by_polarisation": {"along a": 1.59, "along b": 1.54, "along c": 1.54}, "birefringence_at_long_wavelengths": 0.05, "birefringence_at_589_nm": 0.053, "abbe_number": 43, "onset_of_direct_absorption_at_1_per_μm_eV": 5.26, "onset_above_band_gap_eV": 0.72, "onset_of_direct_absorption_at_10_per_μm_eV": 5.85, "direct_absorption_at_589_nm_per_μm": 0, "efficiency_of_an_ideal_solar_cell_0.5_μm_thick_by_direct_absorption_percent": 0.0}, "structure": {"cell": {"a": 6.226, "b": 8.295, "c": 8.429}, "sites": [["Rb", "4d", 0.4841, 0.1892, 0.25], ["Tl", "4a", 0, 0, 0], ["F", "4c", 0.1417, 0.25, 0], ["F", "4d", 0.1132, 0.5258, 0.25], ["F", "8e", 0.3017, 0.5772, 0.5671]], "relaxed_in": "r²SCAN", "starting_structure": "a calculated one from the Materials Project"}, "ground_state": {"method": "r²SCAN", "program": "dft", "energy_above_hull_meV_per_atom": 0, "magnetic_order": "none"}, "notes_on_the_results": {"notes": ["Every transition is moved up by 1.20 eV, which makes the least direct gap 4.64 eV, as in HSE06. The band gap in HSE06 is 4.54 eV, and without phonons nothing is absorbed between the two.", "The transition across r²SCAN's least direct gap, at Γ, is forbidden or nearly so: its Kane energy 2|p|²/m is under 0.01 eV. The first transition at that point whose mean Kane energy is 1 eV or more lies 1.30 eV higher.", "Direct absorption that is under 1 per μm, but can still matter in a thick piece, begins at the least direct gap of 4.64 eV.", "Some polarisation reaches 1 per μm at 5.24 eV, and at 5.48 eV all of them do, a spread of 0.24 eV. By axis, it is first reached at 5.48 eV along a, 5.24 eV along b and 5.25 eV along c.", "Up to 12 eV, the mean ε₂, smoothed by 0.1 eV, has a peak of 1.8 at 7.6 eV.", "The remaining notes are on the crystal's structure and ground state.", "Learned potentials relaxed some other structures of this formula and put them higher, and DFT didn't calculate them, so one may still be lower."]}, "run_times": {"this_property": ["HSE06 single point with band energies (24 atoms, 3×3×3 k-mesh, bands at 7 k-points): 53 s on 16 vCPUs (AMD EPYC).", "r²SCAN single point with independent-particle optics, 2 runs (24 atoms, 54 k-points): 46 s (1 k-point for the optics, 42 empty bands) and 14 min (86 empty bands, k·p interpolation between the k-points) on 4 vCPUs (AMD EPYC).", "Together these used 72 vCPU-minutes."]}}